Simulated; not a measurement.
{"formula": "ScAg6Zn8", "space_group": "R-3", "property": "plasma frequency and Fermi velocity", "method": {"name": "r²SCAN", "program": "The DFT code and BoltzTraP2 26.3.1", "known_error": "In our tests on 28 metals, its plasma frequencies missed the measured ones by 13% in the median and were mostly too high, most of all in the magnets Fe and FeSn, at 1.7 and 2.6 times the measured."}, "notes": ["BoltzTraP2 interpolated the bands from 2892 irreducible k-points. The sums over the Fermi surface are at 300 K, without spin–orbit coupling. The plasma frequency is Drude's, unscreened. All electrons are taken to have one mean free path λ, which isn't calculated. Correlations that make electrons heavier are left out."], "values": {"plasma_frequency_eV": 4.79, "rms_fermi_velocity_1e5_m_per_s": 6.91, "resistivity_times_mean_free_path_1e-16_ohm_m2": 16.0, "lowest_plasma_frequency_eV": 4.36, "highest_plasma_frequency_eV": 5.55, "resistivity_times_mean_free_path_along_best_axis_1e-16_ohm_m2": 12.5, "resistivity_times_mean_free_path_along_worst_axis_1e-16_ohm_m2": 18.6}, "structure": {"cell": {"a": 7.566, "c": 15.06}, "sites": [["Sc", "3a", 0, 0, 0], ["Ag", "18f", 0.0324, 0.2354, 0.6409], ["Zn", "6c", 0, 0, 0.2088], ["Zn", "18f", 0.0042, 0.324, 0.1415]], "relaxed_in": "r²SCAN", "starting_structure": "a calculated one from the Alexandria database"}, "ground_state": {"method": "r²SCAN", "program": "dft", "energy_above_hull_meV_per_atom": 110, "magnetic_order": "none"}, "notes_on_the_results": {"notes": ["The plasma frequency is 4.36 eV in the ab plane and 5.55 along c, with a root mean square of 4.79. On their own k-mesh, these sums have 0.30 states per eV and atom at the Fermi level.", "The resistivity times λ is 18.6 × 10⁻¹⁶ Ω m² in the ab plane and 12.5 along c, with a harmonic mean of 16.0."]}, "run_times": {"this_property": ["r²SCAN single point with band energies, 12 runs (15 atoms, 6×6×6 k-mesh): from 17 s (bands at 56 k-points) to 87 s (bands at 671 k-points) on 16 vCPUs (Intel Xeon), summing to 9.7 min.", "BoltzTraP2, band interpolation and Boltzmann transport, 5 runs (15 atoms): from 5 s (5 bands, 56 irreducible k-points) to 50 s (6 bands, 2,892 irreducible k-points) on 4 vCPUs (Intel Xeon), summing to 84 s.", "Together these used 2.7 vCPU-hours."]}}